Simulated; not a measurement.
{"formula": "Ca5MgCu", "space_group": "P4/mmm", "property": "plasma frequency and Fermi velocity", "method": {"name": "r²SCAN", "program": "The DFT code and BoltzTraP2 26.3.1", "known_error": "In our tests on 28 metals, its plasma frequencies missed the measured ones by 13% in the median and were mostly too high, most of all in the magnets Fe and FeSn, at 1.7 and 2.6 times the measured."}, "notes": ["BoltzTraP2 interpolated the bands from 1430 irreducible k-points. The sums over the Fermi surface are at 300 K, without spin–orbit coupling. The plasma frequency is Drude's, unscreened. All electrons are taken to have one mean free path λ, which isn't calculated. Correlations that make electrons heavier are left out."], "values": {"plasma_frequency_eV": 2.99, "rms_fermi_velocity_1e5_m_per_s": 3.28, "resistivity_times_mean_free_path_1e-16_ohm_m2": 20.9, "lowest_plasma_frequency_eV": 2.47, "highest_plasma_frequency_eV": 3.22, "resistivity_times_mean_free_path_along_best_axis_1e-16_ohm_m2": 19.4, "resistivity_times_mean_free_path_along_worst_axis_1e-16_ohm_m2": 24.8}, "structure": {"cell": {"a": 5.067, "c": 9.144}, "sites": [["Ca", "1a", 0, 0, 0], ["Ca", "4i", 0, 0.5, 0.3074], ["Mg", "1c", 0.5, 0.5, 0], ["Cu", "1b", 0, 0, 0.5]], "relaxed_in": "r²SCAN", "starting_structure": "a calculated one from the Alexandria database"}, "ground_state": {"method": "r²SCAN", "program": "dft", "energy_above_hull_meV_per_atom": 91, "magnetic_order": "none"}, "notes_on_the_results": {"notes": ["The plasma frequency is 3.22 eV in the ab plane and 2.47 along c, with a root mean square of 2.99. On their own k-mesh, these sums have 1.07 states per eV and atom at the Fermi level.", "The resistivity times λ is 19.4 × 10⁻¹⁶ Ω m² in the ab plane and 24.8 along c, with a harmonic mean of 20.9."]}, "run_times": {"this_property": ["r²SCAN single point with band energies, 2 runs (7 atoms, 192 k-points): 13 s (bands at 42 k-points) and 14 s (bands at 90 k-points) on 4 vCPUs (AMD EPYC).", "r²SCAN single point with band energies, 8 runs (7 atoms, 192 k-points): from 8 s (bands at 220 k-points) to 15 s (bands at 320 k-points) on 16 vCPUs, summing to 91 s.", "BoltzTraP2, band interpolation and Boltzmann transport, 5 runs (7 atoms, 9 bands): from 3 s (42 irreducible k-points) to 15 s (1,430 irreducible k-points) on 4 vCPUs (Intel Xeon), summing to 31 s.", "Together these used 28 vCPU-minutes."]}}